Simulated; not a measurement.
{"formula": "ScAgGe", "space_group": "Pnma", "property": "relaxed structure and formation energy", "method": {"name": "r²SCAN", "program": "dft", "known_error": "On alloys and other crystals with few anions or none in our tests, it missed measured formation enthalpies by 0.05 eV per atom and volumes by 1.5% on average. Its competing phases and elements may have used any of our builds. Put on one zero, their energies agreed within 0.13 meV per atom in nine of ten, but about one magnetic run in fifty ended in another state."}, "notes": ["A learned potential took the relaxation's first steps, and DFT finished it. No distortion of lower symmetry was looked for, except any that an order of spins or orbitals brings, so the crystal may be unstable against one.", "The hull is built from a list of measured and predicted phases of these elements, in the same method. Most of those were relaxed by a learned potential and then loosely by DFT, which in a few left the potential's cell as it was.", "In our tests the cohesive energies of 22 transition metals missed by 0.4 eV per atom on average, and a compound carries its elements' errors in proportion.", "The formation energy is relative to hcp Sc (ferromagnetic in r²SCAN, unlike the real metal; the moments lower that metal by about 40 meV per Sc atom), fcc Ag and diamond Ge."], "caution": "Some of these results are doubtful; see the notes after them.", "structure": {"cell": {"a": 6.835, "b": 4.07, "c": 7.944}, "sites": [["Sc", "4c", 0.0358, 0.25, 0.1814], ["Ag", "4c", 0.137, 0.25, 0.5558], ["Ge", "4c", 0.2362, 0.25, 0.872]], "relaxed_in": "r²SCAN", "before_relaxation": {"source": "a calculated one from the Open Quantum Materials Database", "space_group": "Pnma", "cell": {"a": 6.84, "b": 4.107, "c": 8.013}, "sites": [["Sc", "4c", 0.0354, 0.25, 0.1817], ["Ag", "4c", 0.1404, 0.25, 0.5564], ["Ge", "4c", 0.2365, 0.25, 0.8726]]}}, "values": {"formation_energy_eV_per_atom": -0.593, "energy_above_hull_meV_per_atom": 8, "cohesive_energy_eV_per_atom": 4.19, "band_gap_eV": 0.0, "states_at_fermi_level_per_eV_per_atom": 0.11, "unenhanced_sommerfeld_coefficient_mJ_per_K2_per_mol_of_atoms": 0.26, "density_g_per_cm3": 6.78, "volume_Å3_per_atom": 18.42, "magnetic_order": "none", "dimensions_of_bonding": 3, "is_polar": false, "nearest_neighbours_Å": {"Ag–Ge": 2.6, "Sc–Ge": 2.79}, "neighbours": {"Sc": "5 Ge (2 at 2.79, 1 at 2.81 and 2 at 2.98 Å), 6 Ag at 3.05 to 3.31 Å and 4 Sc (2 at 3.56 and 2 at 3.59 Å)", "Ag": "4 Ge (1 at 2.60, 2 at 2.65 and 1 at 2.80 Å), 2 Ag at 2.90 Å and 6 Sc at 3.05 to 3.31 Å [distorted cuboctahedron]", "Ge": "4 Ag (1 at 2.60, 2 at 2.65 and 1 at 2.80 Å) and 5 Sc (2 at 2.79, 1 at 2.81 and 2 at 2.98 Å)"}, "shortest_distances_of_other_pairs_Å": {"Ge–Ge": 3.93}, "lowest_mixture_of_other_formulas": [{"formula": "ScGe", "space_group": "Cmcm", "share_of_atoms": 0.667, "formation_energy_eV_per_atom": -0.895, "structure_is_from": "the Materials Project"}, {"formula": "Ag", "share_of_atoms": 0.333}], "energy_above_that_mixture_meV_per_atom": 3}, "notes_on_the_results": {"notes": ["The states at the Fermi level are averaged over about 0.1 eV. Its bands overlap so little that this average may be what gives it most of them, so they and the Sommerfeld coefficient are only rough.", "The crystal lies 8 meV per atom above another structure of this formula, one from the Materials Project in space group P-62m. That structure has a formation energy of −0.602 eV per atom and 18.4 Å³ per atom, and is listed with 9 atoms in its primitive cell. On its own mesh of k-points, that structure's gap is zero in r²SCAN. The Materials Project or the COD lists a sample in that space group.", "No lower state came from starting with parallel spins.", "It has no gap, as the valence and conduction bands overlap, by at least 0.20 eV.", "Its bands, in r²SCAN, touch or overlap only slightly, and that functional can close a real gap."]}, "run_times": {"relaxation_and_ground_state": ["The learned potential PET-MAD, first guess at the structure, which DFT may not use (12 atoms): 13 s on 4 vCPUs (AMD EPYC).", "r²SCAN single point, 5 runs (12 atoms): from 11 s (144 k-points, light settings) to 26 s (400 k-points) on 4 vCPUs (AMD EPYC), summing to 91 s.", "r²SCAN relaxation (12 atoms, 168 k-points, 5 steps): 11 s on 16 vCPUs (AMD EPYC).", "r²SCAN single point with band energies, 2 runs (12 atoms, 224 k-points): 13 s (bands at 198 k-points) and 30 s (bands at 602 k-points) on 16 vCPUs (AMD EPYC).", "r²SCAN single point with band energies, 2 runs (12 atoms, 224 k-points): 21 s (bands at 7 k-points) and 23 s (bands at 21 k-points) on 4 vCPUs (AMD EPYC).", "Together these used 24 vCPU-minutes."]}}